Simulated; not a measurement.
{"formula": "PtTe2F", "space_group": "C2/m", "property": "spin–orbit splittings at the band edges", "method": {"name": "r²SCAN with spin–orbit coupling", "program": "dft", "known_error": "In our tests on 11 semiconductors with no atom heavier than tellurium, r²SCAN's split-off energies were typically 5% under the measured ones (in Carrier and Wei, arXiv:cond-mat/0403409), while its gaps are usually too narrow, and its spin splittings have had only one test against measurement (Sakano et al., arXiv:1205.3005)."}, "notes": ["The bands, and so the gap, were made self-consistent with spin–orbit coupling, with no atom moved.", "The crystal has an inversion, which with time reversal keeps every level twofold, so no band's spins are split.", "Coordinates of k are in the reciprocal axes of the conventional cell.", "The remaining notes are on the crystal's structure and ground state.", "The ground state's two gaps alone don't show whether spin–orbit coupling has inverted the bands.", "Without spin–orbit coupling, a narrow gap in r²SCAN+rVV10 of a compound of Sb, Te, Hg or Tl can be too wide as well as too narrow.", "With spin–orbit coupling a gap in r²SCAN+rVV10 is usually too narrow, unless the bands are inverted, so it needn't be nearer the real one than the gap without."], "caution": "Some of these results are doubtful; see the notes after them.", "structure": {"cell": {"a": 13.099, "b": 3.953, "c": 7.164, "beta": 103.14}, "sites": [["Pt", "2a", 0, 0, 0], ["Pt", "2d", 0, 0.5, 0.5], ["Te", "4i", 0.1018, 0, 0.3736], ["Te", "4i", 0.3902, 0, 0.1065], ["F", "4i", 0.2744, 0, 0.8606]], "relaxed_in": "r²SCAN+rVV10", "starting_structure": "a calculated one from the Alexandria database"}, "values": {"r²SCAN_gap_without_the_coupling_eV": 0.35, "r²SCAN_gap_with_the_coupling_eV": 0.17, "valence_top_at": "near k = (0.5, 0, 0.21)", "conduction_bottom_at": "near k = (0.33, 0, −0.48)", "valence_spin_splitting_meV": 0, "valence_spin_splitting_coefficient_α_eV_Å": 0, "conduction_spin_splitting_meV": 0, "conduction_spin_splitting_coefficient_α_eV_Å": 0}, "ground_state": {"method": "r²SCAN+rVV10", "program": "dft", "energy_above_hull_meV_per_atom": 94, "magnetic_order": "none"}, "notes_on_the_results": {"notes": ["In so narrow a gap the coupling may have inverted the bands, which this calculation doesn't check.", "Without the coupling, neither edge is a threefold level that lies clear of the other bands, so no split-off energy is given."]}, "run_times": {"this_property": ["r²SCAN single point, 2 runs (8 atoms): 9 s (60 k-points) and 19 s (225 k-points) on 4 vCPUs (AMD EPYC).", "r²SCAN single point with band energies (8 atoms, 128 k-points, bands at 181 k-points): 8 s on 16 vCPUs (AMD EPYC).", "r²SCAN single point with band energies, 2 runs (8 atoms, 128 k-points): 12 s (bands at 10 k-points) and 14 s (bands at 32 k-points) on 4 vCPUs (AMD EPYC).", "r²SCAN+SOC single point with band energies (8 atoms, 80 k-points, with a search for the band edges over many further k-points): 14 s on 16 vCPUs (AMD EPYC).", "Together these used 9.5 vCPU-minutes."]}}